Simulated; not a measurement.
{"material": "amorphous Ge₃₂As₁₃Te₅₅", "family": "selector and phase-change alloys", "design": {"base": "Te", "second": "Ge", "second_percent": 32, "third": "As", "third_percent": 13, "fourth": null, "fourth_percent": 0}, "nominal_atomic_percent": {"As": 13.0, "Ge": 32.0, "Te": 55.0}, "method": "One cell of this glass, which learned potentials quenched from the melt and DFT then relaxed. One cell's values scatter about the glass's. The melts were cooled under a load, which was chosen to bring six trial glasses near their measured densities. So fast a quench leaves more disorder than a real glass has, and the composition may really crystallise or unmix. VASP then calculated the cells in r²SCAN+rVV10 at one k-point, without spin. A cell counts as relaxed if no force is over 0.15 eV/Å. A learned potential proposes how the ions follow a strain or a field, and directions in which it slides are pinned. That can leave one cell's modulus a fifth too high. The moduli are Voigt's averages, an upper bound. Neighbours are counted within 0.4 Å of the sum of their covalent radii but not across four-membered rings, and their means are over the atoms. The mean bond length averages each kind of bond's median. The formation energy is from the elements' crystals and molecules, whose runs had their own cutoff and k-meshes, with no correction. The electrons' responses are plain r²SCAN's. The spectrum is of independent electrons on a finer mesh, with the empty bands raised by HSE06's shift. Tauc's line is fitted where α is 100,000 to 400,000 per cm. The index is at 1550 nm, from that spectrum alone. The index leaves out the defects' absorption, below the Tauc gap or under 0.25 eV in r²SCAN. A nearly gapless cell's index can be a fifth from the others'.", "check_against_measurements": {"summary": "Against measurements on chalcogenide films and glasses, this method's mean error, and its root-mean-square error in a change, were: density 3% low and 4% (32 cases, and 1 with no value); Young's modulus 14% low and 20% (32 cases); index 7% high and 11% (18 cases); dielectric constant κ 4% high and 24% (8 cases, and 2 with no value); Tauc gap 22% low and 29% (27 cases). Over amorphous materials of all sorts, they were 1% high and 2% for 50 bond lengths, and 1% high and 13% for 53 coordination numbers. Between like materials the Tauc gap did no better than predicting no change. There were too few cases to judge dielectric constant κ. No formation energy or thermal conductivity was compared.", "properties": {"density": {"bar": "met", "least_change_taken_as_resolved": "10%"}, "Young's modulus": {"bar": "missed, with an error in a change of 20%, against a bar of 13% and 44% for predicting no change", "least_change_taken_as_resolved": "22%"}, "refractive index": {"bar": "missed, with an error in a change of 11%, against a bar of 3.5% and 22% for predicting no change", "least_change_taken_as_resolved": "13%"}, "mean bond length": {"bar": "missed, with an error in a change of 2.7% among films, against a bar of 2% and 22% for predicting no change", "least_change_taken_as_resolved": "4%"}, "mean coordination number": {"bar": "missed, with an error in a change of 13% (15% among films), against a bar of 10% and 69% for predicting no change", "least_change_taken_as_resolved": "17%"}}, "failed": {"Tauc gap, between like materials": "an error in a change of 29%, against a bar of 9% and 24% for predicting no change"}}, "atoms_in_the_cell": {"As": 14, "Ge": 32, "Te": 56}, "density_g_per_cm3": 5.312, "youngs_modulus_gpa": 24.868, "mean_coordination": 2.745, "mean_bond_length_angstrom": 2.64, "formation_energy_ev_per_atom": 0.061, "static_dielectric_constant": 21.679, "refractive_index": 4.226, "tauc_gap_ev": 0.671, "bulk_modulus_gpa": 18.566, "shear_modulus_gpa": 9.739, "electronic_dielectric_constant": 14.017, "hse06_gap_between_levels_at_gamma_ev": 0.63, "failures": [], "structure_from_the_learned_potential": {"cubic_cell_side_angstrom": 14.784, "positions_angstrom": {"As": [[0.247, 7.413, 9.451], [4.877, 4.547, 4.909], [5.87, 2.661, 3.639], [9.455, 6.632, 9.244], [13.465, 7.228, 7.531], [5.31, 6.438, 3.352], [4.88, 14.127, 3.56], [8.758, 14.491, 12.562], [14.635, 1.959, 6.893], [11.69, 13.77, 0.75], [7.079, 11.768, 3.2], [7.87, 3.936, 2.962], [6.643, 5.467, 1.502], [10.419, 4.541, 1.488]], "Ge": [[2.585, 7.971, 12.232], [9.937, 0.617, 1.31], [9.845, 9.284, 12.034], [0.975, 12.688, 7.551], [4.134, 12.121, 4.755], [1.172, 10.409, 2.569], [10.814, 7.772, 0.684], [14.715, 13.826, 9.698], [4.621, 13.257, 14.119], [1.043, 6.263, 4.242], [11.44, 3.357, 3.369], [4.336, 5.309, 13.503], [5.156, 0.343, 6.742], [7.483, 2.25, 9.88], [1.949, 3.194, 10.72], [12.843, 1.292, 12.249], [11.647, 5.784, 12.328], [4.019, 13.969, 10.462], [7.158, 13.116, 13.935], [0.888, 10.866, 13.609], [8.35, 4.875, 5.296], [5.127, 5.361, 9.401], [7.971, 10.156, 8.467], [3.208, 9.301, 1.246], [13.018, 2.378, 8.7], [14.534, 8.882, 6.039], [1.869, 1.576, 12.751], [8.435, 13.397, 10.342], [10.823, 11.628, 1.751], [8.61, 10.515, 1.732], [0.393, 9.857, 9.596], [2.36, 7.11, 8.239]], "Te": [[8.762, 12.248, 5.159], [0.072, 12.231, 0.887], [5.243, 12.522, 7.091], [13.861, 10.772, 11.654], [11.002, 13.215, 13.075], [13.339, 14.601, 6.081], [1.355, 2.072, 0.46], [7.431, 7.427, 5.674], [11.001, 5.252, 5.087], [11.588, 7.797, 10.401], [13.74, 9.182, 3.547], [3.011, 6.772, 2.127], [7.212, 4.39, 8.11], [14.544, 5.13, 6.58], [8.71, 0.32, 8.389], [1.515, 0.994, 8.7], [10.059, 11.441, 9.696], [9.671, 8.311, 7.109], [13.675, 10.869, 7.59], [14.433, 0.331, 3.487], [12.234, 9.934, 0.331], [14.029, 3.483, 10.872], [1.508, 12.077, 4.634], [14.031, 3.055, 3.453], [7.536, 14.453, 1.418], [12.24, 14.699, 9.259], [1.873, 5.328, 12.752], [11.346, 11.342, 4.302], [4.905, 7.828, 13.636], [9.353, 6.819, 13.513], [6.121, 12.211, 10.676], [4.425, 0.721, 12.753], [10.32, 1.087, 3.835], [10.213, 3.807, 11.002], [7.553, 10.53, 14.142], [4.977, 3.631, 0.611], [5.908, 4.385, 11.673], [2.635, 10.941, 8.898], [3.166, 0.679, 5.118], [4.955, 1.436, 9.114], [4.566, 7.938, 9.352], [9.133, 8.126, 2.652], [7.228, 1.301, 5.508], [2.393, 3.959, 4.338], [0.206, 14.321, 12.349], [3.323, 11.423, 12.673], [7.737, 8.3, 10.534], [5.23, 9.933, 3.893], [10.032, 2.678, 14.446], [0.995, 8.417, 14.488], [12.616, 5.919, 1.044], [2.917, 4.587, 8.157], [13.386, 2.291, 14.693], [10.96, 3.965, 8.29], [2.326, 8.205, 5.825], [3.291, 13.484, 1.589]]}}, "structure_relaxed_by_dft": {"cubic_cell_side_angstrom": 14.87, "positions_angstrom": {"As": [[0.261, 7.452, 9.409], [4.857, 4.59, 4.999], [5.918, 2.716, 3.716], [9.513, 6.874, 9.231], [13.514, 7.221, 7.569], [5.22, 6.505, 3.419], [4.912, 14.185, 3.538], [8.782, 14.587, 12.653], [0.006, 1.963, 7.073], [11.714, 13.802, 0.757], [7.098, 11.82, 3.218], [7.897, 4.028, 3.016], [6.642, 5.58, 1.604], [10.393, 4.546, 1.45]], "Ge": [[2.547, 7.842, 12.285], [9.975, 0.579, 1.351], [9.896, 9.439, 12.114], [0.978, 12.765, 7.566], [4.16, 12.188, 4.778], [1.227, 10.313, 2.613], [10.858, 7.806, 0.666], [14.715, 13.801, 9.789], [4.634, 13.331, 14.242], [0.925, 6.16, 4.314], [11.533, 3.469, 3.343], [4.37, 5.223, 13.62], [5.204, 0.379, 6.798], [7.526, 2.281, 9.902], [2.017, 3.238, 10.942], [12.892, 1.255, 12.341], [11.807, 6.031, 12.267], [4.081, 14.0, 10.522], [7.172, 13.166, 14.012], [0.929, 10.941, 13.671], [8.538, 4.911, 5.354], [5.156, 5.443, 9.401], [8.021, 10.335, 8.541], [3.3, 9.121, 1.101], [13.173, 2.39, 8.828], [14.568, 8.875, 6.043], [1.821, 1.484, 12.852], [8.5, 13.509, 10.395], [10.857, 11.664, 1.793], [8.631, 10.57, 1.734], [0.368, 9.916, 9.606], [2.409, 7.166, 8.206]], "Te": [[8.815, 12.472, 5.1], [0.103, 12.192, 0.921], [5.222, 12.627, 7.14], [13.929, 10.67, 11.764], [10.938, 13.211, 13.174], [13.504, 0.004, 6.03], [1.334, 1.983, 0.493], [7.487, 7.445, 5.673], [11.182, 5.475, 4.951], [11.649, 8.086, 10.341], [13.779, 9.176, 3.581], [2.933, 6.645, 2.14], [7.266, 4.442, 8.144], [14.726, 5.077, 6.779], [8.693, 0.273, 8.384], [1.539, 0.841, 8.906], [10.157, 11.566, 9.739], [9.672, 8.501, 7.071], [13.753, 10.902, 7.599], [14.681, 0.565, 3.494], [12.256, 9.98, 0.307], [14.165, 3.436, 11.041], [1.533, 12.161, 4.603], [14.146, 3.245, 3.291], [7.55, 14.536, 1.398], [12.301, 14.82, 9.323], [1.819, 5.249, 13.034], [11.316, 11.32, 4.365], [4.89, 7.791, 13.737], [9.48, 6.909, 13.491], [6.233, 12.246, 10.775], [4.439, 0.701, 12.85], [10.434, 1.166, 3.839], [10.253, 4.11, 11.036], [7.542, 10.562, 14.227], [5.164, 3.62, 0.671], [5.897, 4.444, 11.668], [2.596, 11.084, 8.999], [3.241, 0.68, 5.107], [4.981, 1.456, 9.204], [4.635, 8.039, 9.266], [9.125, 8.145, 2.599], [7.289, 1.334, 5.565], [2.418, 3.908, 4.426], [0.103, 14.341, 12.468], [3.389, 11.482, 12.764], [7.78, 8.421, 10.612], [5.323, 9.978, 4.018], [10.124, 2.601, 14.55], [0.997, 8.474, 14.528], [12.635, 5.918, 0.964], [2.893, 4.642, 8.253], [13.424, 2.259, 14.785], [11.131, 4.004, 8.38], [2.268, 8.194, 5.767], [3.257, 13.423, 1.599]]}}, "run_times": ["melt and quench on a learned NEP in LAMMPS, and an anneal on PET-MAD-S 1.6, 6 runs (96 to 102 atoms): 930 to 1,210 s each on 4 vCPUs (AMD EPYC).", "r²SCAN+rVV10 relaxation in VASP, 6 runs (96 to 102 atoms): 430 to 1,796 s each on 16 vCPUs (AMD EPYC, Intel Xeon).", "r²SCAN response to a field in VASP, 2 runs (96 to 102 atoms): 3,981 to 4,014 s each on 16 vCPUs (AMD EPYC).", "r²SCAN+rVV10 force constants in VASP, 2 runs (96 to 102 atoms): 358 to 721 s each on 16 vCPUs (AMD EPYC, Intel Xeon).", "r²SCAN+rVV10 elastic constants in VASP, 6 runs (96 to 102 atoms): 1,041 to 1,611 s each on 16 vCPUs (AMD EPYC, Intel Xeon).", "HSE06 levels in VASP, 4 runs (96 to 102 atoms): 136 to 322 s each on 16 vCPUs (AMD EPYC, Intel Xeon).", "r²SCAN optical spectrum in VASP, 4 runs (96 to 102 atoms): 328 to 858 s each on 16 vCPUs (AMD EPYC, Intel Xeon).", "r²SCAN response to a field in VASP, with no result, 2 runs: 120 to 154 s each on 16 vCPUs (AMD EPYC, Intel Xeon)."]}